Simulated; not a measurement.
{"formula": "ScRh3", "space_group": "Pm-3m", "property": "a structure, formation energy and energy above competing phases from up to four learned potentials", "method": {"name": "a look by learned potentials, starting from the crystal as relaxed in r²SCAN", "program": "UPET 0.3.1; MACE 0.3.16; ASE 3.30", "run_in": "the learned potential PET-MAD", "as_run": ["Learned potentials relaxed the crystal again, with its symmetry kept, so the structure and all values here come from their relaxations and not from DFT's. They give no moments and no gap. This is PET-MAD's structure."], "in_general": "Up to four learned potentials, and not DFT, relax the crystal, its elements and its likeliest competing phases: PET-MAD 1.6 and PET-OMATPES, which learned r²SCAN, and PET-OMat and MACE-MPA-0, which learned PBE. The first that suits it gives the values. None has dispersion or tells magnetic orders apart. For nine in ten dense, nonmagnetic crystals, volume was within 1% of r²SCAN's, and energy above competing phases within 25 meV per atom. ASE relaxes each structure, and our own scripts compare their energies. A gas is taken as a solid, with a fixed correction to r²SCAN's gas in the potentials that learned that functional."}, "notes": ["potential | learned from | space group | volume (Å³ per atom) | formation energy (eV per atom) | height above the lowest mixture (meV per atom)", "Fixed settings of the potentials' relaxations of a crystal and its competing phases, unless a run says otherwise: BFGS moves the atoms and the cell together, in steps of up to 0.15 Å, until the forces are under 0.003 eV/Å or ten energies in a row lie within 0.04 meV per atom. It stops after 300 steps, or fewer in a cell of over 20 atoms, and has then settled only if its energy moved by under 2 meV per atom in the last fifth of those steps."], "values": {"volume_in_a_learned_potential_at_its_own_relaxed_structure_in_Å³_per_atom": 14.88, "formation_energy_in_a_learned_potential_at_its_own_relaxed_structures_in_eV_per_atom": -0.645, "energy_above_competing_phases_in_a_learned_potential_at_its_own_relaxed_structures_in_meV_per_atom": -33}, "structure": {"cell": {"a": 3.896}, "sites": [["Sc", "1a", 0, 0, 0], ["Rh", "3c", 0, 0.5, 0.5]], "relaxed_in": "r²SCAN", "starting_structure": "a measured one from the Crystallography Open Database"}, "notes_on_the_results": {"notes": ["Learned potentials relaxed the crystal again, with its symmetry kept, so the structure and all values here come from their relaxations and not from DFT's. They give no moments and no gap. This is PET-MAD's structure.", "Relaxed ScRh₃: space group Pm-3m, 4 atoms in the primitive cell, 14.88 Å³ per atom, 9.87 g/cm³", "{\"group\": \"Pm-3m\", \"cell\": {\"a\": 3.905}, \"sites\": [[\"Sc\", \"1a\", 0, 0, 0], [\"Rh\", \"3c\", 0, 0.5, 0.5]]}", "Neighbours: Sc has 12 Rh at 2.76 Å [cuboctahedron]. Rh has 4 Sc at 2.76 Å and 8 Rh at 2.76 Å [cuboctahedron]. The shortest Sc–Sc distance is 3.90 Å.", "PET-MAD | r²SCAN | Pm-3m | 14.88 | −0.645 | −33", "PET-OMATPES | r²SCAN | Pm-3m | 14.85 | −0.637 | −41", "PET-OMat | PBE | Pm-3m | 15.13 | −0.595 | −41", "MACE-MPA-0 | PBE | Pm-3m | 15.28 | −0.607 | −43", "Each potential's energies are on its own scale. It relaxed the elements too, and the listed phases that were likeliest to compete: 6 compounds of other formulas. In PET-MAD the energy above these competing phases is −33 meV per atom, which is the height above the mixture.", "In PET-MAD, PET-OMATPES and PET-OMat, the lowest mixture is 67% ScRh₇ (from Alexandria, space group Fm-3m) and 33% ScRh (from the Materials Project, space group Pm-3m), by atoms. In MACE-MPA-0, it is 50% Sc₃Rh₅ (from Alexandria, space group Cmmm) and 50% ScRh₇ (from Alexandria, space group Fm-3m), by atoms.", "Relaxing the crystal took 2 steps in PET-MAD, 2 steps in PET-OMATPES (from PET-MAD's result), 2 steps in PET-OMat and 3 steps in MACE-MPA-0."]}, "run_times": {"this_calculation": ["The learned potentials MACE-MPA-0, PET-MAD, PET-OMat and PET-OMATPES, relaxation in each, 11 runs: from 17 s (2 atoms) to 59 s (8 atoms) on 4 vCPUs (AMD EPYC), summing to 6.7 min."]}}